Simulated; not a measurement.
{"material": "Ce(111) on KBr(001) (rock salt structure)", "family": "metal films on oxides and halides", "design": {"metal": "Ce(111)", "substrate": "KBr(001)"}, "method": "The DFT code. r²SCAN+rVV10 with PAW at 450 eV, with spin where the film is Fe, Co, Ni or Cr. A film of four planes (six for Ga, Sb and Bi) is strained to share a cell with the ceramic's slab, usually of up to 140 atoms. PET-MAD picks the best of 16 placings, and DFT relaxes the ceramic's upper half and the film's two nearest planes, with the rest of the film rigid. Barriers use the bulk's HSE06 band edges. Each material's crystal, surface energy and band edges were calculated once beforehand, and aren't among a design's timed runs.", "check_against_measurements": {"summary": "The work of adhesion was compared with published wetting, mostly read at second hand (Harding 1970, Ogino 1973, Li 1992, Gladkikh 2015, and others). Nearly all is of liquid drops, whose works were divided by 0.78, the median ratio of the liquids' measured tensions to the calculated surface energies. On 46 pairs, changes were 0.73 J/m² off, against 0.84 for predicting none, but changes of substrate alone were no better than predicting none, and Fe, Co and Ni on silica came out about 1 J/m² too low. So the least change is supported only for a change of metal. A single contact angle, fitted to all pairs, does better, at 0.60. Pairs that reacted in the laboratory were left out, though some are allowed here, such as Ti on MgO. The angle was not scored, and the height and the barrier are unchecked. Three pairs that were found later, on Y₂O₃ and BaTiO₃, were missed by 0.4 to 0.6 J/m², and leave those figures nearly as they are. Only 16 of the listed crystals were compared, so the rest are unchecked, as are films of Sb, Bi and compounds.", "properties": {"work of adhesion": {"bar": "missed, with an error in a change of 0.73 J/m² where at most 0.45 was allowed, and 73% of signs right where 80% were needed", "least_change_taken_as_resolved": "0.8 J/m²"}}, "failed": {"a work of adhesion's change between two substrates": "an error in a change of 0.68 J/m², against a bar of 0.45 and 0.60 for predicting no change"}}, "no_result": "A structure did not settle.", "run_times": ["search of a film's placings with PET-MAD (106 atoms): 77 s on 16 vCPUs (AMD EPYC).", "r²SCAN+rVV10 relaxation of a slab, 8 runs (64 to 106 atoms): 1,186 to 6,741 s each on 16 vCPUs (AMD EPYC, Intel Xeon).", "r²SCAN+rVV10 relaxation of a slab (42 atoms): 38 s on 16 vCPUs (Intel Xeon)."]}